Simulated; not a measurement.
{"formula": "KBaTaS4", "space_group": "P2_1/m", "property": "relaxed structure and formation energy", "method": {"name": "r²SCAN+rVV10", "program": "dft"}, "notes": ["A learned potential took the relaxation's first steps, and DFT finished it. No distortion of lower symmetry was looked for, except any that an order of spins or orbitals brings, so the crystal may be unstable against one.", "The values with spin–orbit coupling rest on a further run, with no atom moved. All the others leave it out.", "The hull is built from a list of measured and predicted phases of these elements, in the same method. Most of those were relaxed by a learned potential and then loosely by DFT, which in a few left the potential's cell as it was.", "In our tests the cohesive energies of 22 transition metals missed by 0.4 eV per atom on average, and a compound carries its elements' errors in proportion.", "A label such as S1 counts that element's sites, in the structure's order.", "The formation energy is relative to bcc K, bcc Ba, bcc Ta and orthorhombic S₈.", "The gap in r²SCAN+rVV10 is typically 20 to 30% too narrow, by our tests."], "structure": {"cell": {"a": 7.168, "b": 6.889, "c": 8.779, "beta": 107.77}, "sites": [["K", "2e", 0.2077, 0.25, 0.4278], ["Ba", "2e", 0.2717, 0.25, 0.9485], ["Ta", "2e", 0.7057, 0.25, 0.7909], ["S", "2e", 0.8785, 0.25, 0.0563], ["S", "2e", 0.9086, 0.25, 0.637], ["S", "4f", 0.4993, 0.0081, 0.2581]], "relaxed_in": "r²SCAN+rVV10", "before_relaxation": {"source": "a calculated one from the Alexandria database", "space_group": "P2_1/m", "cell": {"a": 7.332, "b": 7.011, "c": 9.035, "beta": 106.24}, "sites": [["K", "2e", 0.2198, 0.25, 0.4338], ["Ba", "2e", 0.2695, 0.25, 0.9472], ["Ta", "2e", 0.7149, 0.25, 0.7995], ["S", "2e", 0.8825, 0.25, 0.0543], ["S", "2e", 0.9157, 0.25, 0.6466], ["S", "4f", 0.4856, 0.0058, 0.2458]]}}, "values": {"formation_energy_eV_per_atom": -1.698, "energy_above_hull_meV_per_atom": 16, "cohesive_energy_eV_per_atom": 5.1, "band_gap_eV": 2.85, "gap_is_direct": true, "least_direct_gap_eV": 2.85, "density_g_per_cm3": 3.91, "volume_Å3_per_atom": 29.49, "magnetic_order": "none", "formation_energy_with_spin_orbit_eV_per_atom": -1.697, "band_gap_with_spin_orbit_eV": 2.85, "least_direct_gap_with_spin_orbit_eV": 2.85, "dimensions_of_bonding": 3, "is_polar": false, "nearest_neighbours_Å": {"Ta–S": 2.26, "Ba–S": 3.15, "K–S": 3.22}, "neighbours": {"K": "8 S at 3.22 to 3.55 Å", "Ba": "8 S at 3.15 to 3.61 Å [1 more S at 4.16 Å]", "Ta": "4 S (2 at 2.26, 1 at 2.27 and 1 at 2.28 Å) [TaS₄ tetrahedron, angles 104 to 113°]", "S1": "1 Ta at 2.28 Å, 3 Ba (1 at 3.24 and 2 at 3.61 Å) and 1 K at 3.39 Å", "S2": "1 Ta at 2.27 Å, 1 Ba at 3.15 Å and 3 K (1 at 3.22 and 2 at 3.55 Å)", "S3": "1 Ta at 2.26 Å, 2 Ba at 3.18 and 3.31 Å and 2 K at 3.36 and 3.41 Å"}, "shortest_distances_of_other_pairs_Å": {"Ba–Ta": 3.77, "K–Ta": 3.99}, "lowest_mixture_of_other_formulas": [{"formula": "K4BaTa2S8", "space_group": "Ibam", "share_of_atoms": 0.536, "formation_energy_eV_per_atom": -1.587, "structure_is_by_analogy": true}, {"formula": "Ba3Ta2S8", "space_group": "P2/m", "share_of_atoms": 0.464, "formation_energy_eV_per_atom": -1.834, "structure_is_from": "the Materials Project"}], "energy_above_that_mixture_meV_per_atom": 4}, "notes_on_the_results": {"notes": ["Through its 8 S, Ba shares edges with 4 Ba and 4 Ta, and corners with 2 Ba. Through its 4 S, Ta shares edges with 4 Ba. That count leaves out K.", "The crystal lies 16 meV per atom above another structure of this formula, one built by analogy with a form of RbBaTaS₄, in space group Pnma. That structure has a formation energy of −1.714 eV per atom and 28.6 Å³ per atom, and is listed with 28 atoms in its primitive cell. On its own mesh of k-points, that structure's gap is 2.8 eV in r²SCAN+rVV10.", "The relaxed crystal is itself among the listed phases, one from Alexandria.", "No moments survive from a start with parallel spins.", "The band gap is direct, at Γ. The valence bands are as high at a point near k = (0.21, 0, 0.03), to within 0.01 eV. Here k is in the reciprocal axes of the conventional cell."], "on_the_method": {"known_error": "On compounds with a large volume per atom in our tests, it missed measured formation enthalpies by 0.06 eV per atom and volumes by 1.7% on average. Its competing phases and elements may have used any of our builds. Put on one zero, their energies agreed within 0.13 meV per atom in nine of ten, but about one magnetic run in fifty ended in another state."}}, "run_times": {"relaxation_and_ground_state": ["The learned potential PET-MAD, first guess at the structure, which DFT may not use (14 atoms): 14 s on 4 vCPUs (AMD EPYC).", "r²SCAN+rVV10 single point, 2 runs (14 atoms): 11 s (3×3×3 k-mesh) and 34 s (24 k-points, spin-polarised) on 4 vCPUs (Intel Xeon).", "r²SCAN+rVV10 single point (14 atoms, 96 k-points): 10 s on 16 vCPUs (Intel Xeon).", "r²SCAN+rVV10 relaxation (14 atoms, 24 k-points, 6 steps): 11 s on 16 vCPUs (Intel Xeon).", "r²SCAN+rVV10 single point with band energies, 2 runs (14 atoms, 24 k-points): 9 s (bands at 75 k-points) and 10 s (bands at 27 k-points) on 16 vCPUs.", "r²SCAN+rVV10+SOC single point with band energies (14 atoms, 3×3×3 k-mesh, bands at 13 k-points): 9 s on 16 vCPUs (AMD EPYC).", "Together these used 17 vCPU-minutes."]}}